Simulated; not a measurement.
{"material": "amorphous Ba₀.₆Y₀.₄O₁.₂ on SiGe₃", "family": "amorphous insulators on silicon, germanium and other cubic channels", "design": {"channel": "SiGe3", "host": "Ba", "guest": "Y", "share": 0.4, "nitrogen": 0}, "what": "one periodic stack of amorphous Ba₀.₆Y₀.₄O₁.₂ and SiGe₃(001), with two interfaces", "formula": "Ba30Y20Ge64O76Si24", "method": "A stack is periodic, with two abrupt interfaces on SiGe₃(001), and has no native oxide, interlayer, hydrogen or fixed charge. The insulator has just enough extra anions to take the electrons of the faces' cut bonds. The channel is an unstrained, ordered cell of eight atoms, and not a random alloy. The insulator was melted and quenched between the faces by the learned potential PET-MAD, with every mass set to 25 u, under restraints that keep the channel whole, its back bonds free of anions, the anions apart and the film unpolarised. Then r²SCAN relaxed it for up to about eight steps at one k-point, with the channel's inner planes held, and lined up the two sides by the potentials at their atoms. The insulator's edges are medians over 6 cells of the glass alone, which PET-MAD quenched and r²SCAN relaxed. They are from PBE0 with 1/ε∞ of exact exchange, in one snapshot of PET-MAD's zero-point and 300 K vibrations. The channel's edges are HSE06's at r²SCAN's lattice, with the valence edge raised as spin–orbit coupling raises r²SCAN's. The code is our DFT code, but for the channel's lattice and spin–orbit shift and the glass's ε∞, which are VASP's.", "check_against_measurements": {"summary": "This method failed its check, against internal photoemission from one group on 12 channels and photoemission from seven groups on silicon. Between channels, a change in the insulator's conduction edge over the channel's valence edge was 0.68 eV off (root mean square), where 0.5 was allowed and predicting no change gives 0.70. A change of insulator was 0.69 eV off for electrons, against 0.64, and 0.87 for holes, against 0.92. Without silica, both were about twice as far off as predicting no change. Against internal photoemission, the conduction edges of insulators other than silica lay 0.5 eV too low on silicon, on average, and 0.5 eV too high on germanium. Barriers for holes were 0.7 eV too high on average, and Al₂O₃'s and HfO₂'s on silicon 0.9 to 2.3 eV too high. Nine of the alloy channels weren't compared, SiGe among them. The channel's gap, which the barrier for electrons subtracts, is unchecked, as are the density, the permittivity and the bonds.", "properties": {}}, "caveats": ["The potential feels no long-range field, and it sets where the ions near the interface end up, and so the interface's dipole. Melting eight pairs again in r²SCAN moved their mean barriers by up to 0.7 eV, and the standard errors leave that out.", "A stack has a gap if r²SCAN gives it over 0.3 eV at its one k-point. The others are averaged in, and the mean is unsound if they are the majority.", "By our own rule, a cell is partly crystallised if its cations' strongest Bragg peak is over half a perfect crystal's. Glassy ones have 0.15 to 0.4 of it, and some lie between.", "The hybrid's gaps of these glasses can miss those of real films by about 2 eV either way. Silica's is 9.9 eV against a measured 8.9 (Afanas'ev and Stesmans, 2000)."], "this_stack": {"electron_barrier_ev": 1.786, "hole_barrier_ev": 1.82, "r2scan_gap_at_one_k_point_ev": 1.148}, "mean_of_all_stacks": {"electron_barrier_ev": 1.89, "hole_barrier_ev": 1.717, "percent_with_a_gap": 70.0}, "partly_crystallised": false, "strongest_bragg_peak_of_the_cations": 0.354, "mean_atom_of_the_channel_faces": {"bonds_to_insulator_anions": 2.0, "bonds_to_insulator_cations": 0.0, "bonds_along_the_face": 0.0, "share_with_under_four_bonds": 0.0}, "largest_force_left_ev_angstrom": 0.184, "quench_ps": 14.1, "structure_from_learned_potential": {"lattice_angstrom": [[11.229, 0.0, 0.0], [0.0, 11.229, 0.0], [0.0, 0.0, 35.774]], "sites_fractional": [["Ge", 0.9867, 0.983, 0.3956], ["Ge", 0.2757, 0.2663, 0.3933], ["Ge", 0.0268, 0.5232, 0.3912], ["Ge", 0.2387, 0.7395, 0.3887], ["Ge", 0.5252, 0.0148, 0.3887], ["Ge", 0.7353, 0.2346, 0.3895], ["Ge", 0.4902, 0.4744, 0.3955], ["Ge", 0.7757, 0.7699, 0.3938], ["Ge", 0.3746, 0.1215, 0.3525], ["Ge", 0.3805, 0.6174, 0.3541], ["Ge", 0.8781, 0.1195, 0.3533], ["Ge", 0.8753, 0.624, 0.3533], ["Si", 0.1344, 0.3777, 0.3539], ["Si", 0.1264, 0.882, 0.353], ["Si", 0.6271, 0.3775, 0.3523], ["Si", 0.6376, 0.875, 0.3521], ["Si", 0.2486, 0.0, 0.3143], ["Si", 0.2522, 0.4997, 0.3144], ["Si", 0.7526, 0.0003, 0.3135], ["Si", 0.75, 0.5004, 0.3148], ["Ge", 0.0043, 0.2526, 0.3159], ["Ge", 0.0019, 0.7532, 0.3146], ["Ge", 0.5013, 0.2519, 0.3142], ["Ge", 0.5041, 0.7507, 0.3156], ["Ge", 0.1264, 0.1236, 0.2747], ["Ge", 0.3736, 0.3764, 0.2747], ["Ge", 0.1264, 0.6236, 0.2747], ["Ge", 0.3736, 0.8764, 0.2747], ["Ge", 0.6264, 0.1236, 0.2747], ["Ge", 0.8736, 0.3764, 0.2747], ["Ge", 0.6264, 0.6236, 0.2747], ["Ge", 0.8736, 0.8764, 0.2747], ["Ge", 0.0014, 0.9986, 0.2345], ["Ge", 0.2486, 0.2514, 0.2345], ["Ge", 0.0014, 0.4986, 0.2345], ["Ge", 0.2486, 0.7514, 0.2345], ["Ge", 0.5014, 0.9986, 0.2345], ["Ge", 0.7486, 0.2514, 0.2345], ["Ge", 0.5014, 0.4986, 0.2345], ["Ge", 0.7486, 0.7514, 0.2345], ["Ge", 0.3736, 0.1236, 0.1953], ["Ge", 0.3736, 0.6236, 0.1953], ["Ge", 0.8736, 0.1236, 0.1953], ["Ge", 0.8736, 0.6236, 0.1953], ["Si", 0.1264, 0.3764, 0.1953], ["Si", 0.1264, 0.8764, 0.1953], ["Si", 0.6264, 0.3764, 0.1953], ["Si", 0.6264, 0.8764, 0.1953], ["Si", 0.2486, 0.9986, 0.1569], ["Si", 0.2486, 0.4986, 0.1569], ["Si", 0.7486, 0.9986, 0.1569], ["Si", 0.7486, 0.4986, 0.1569], ["Ge", 0.0014, 0.2514, 0.1569], ["Ge", 0.0014, 0.7514, 0.1569], ["Ge", 0.5014, 0.2514, 0.1569], ["Ge", 0.5014, 0.7514, 0.1569], ["Ge", 0.1264, 0.1236, 0.1177], ["Ge", 0.3736, 0.3764, 0.1177], ["Ge", 0.1264, 0.6236, 0.1177], ["Ge", 0.3736, 0.8764, 0.1177], ["Ge", 0.6264, 0.1236, 0.1177], ["Ge", 0.8736, 0.3764, 0.1177], ["Ge", 0.6264, 0.6236, 0.1177], ["Ge", 0.8736, 0.8764, 0.1177], ["Ge", 0.0005, 0.9978, 0.0766], ["Ge", 0.2511, 0.2517, 0.0773], ["Ge", 0.9993, 0.4983, 0.0772], ["Ge", 0.2517, 0.7517, 0.0762], ["Ge", 0.4994, 0.9987, 0.0767], ["Ge", 0.7516, 0.2525, 0.0766], ["Ge", 0.5013, 0.4986, 0.0768], ["Ge", 0.749, 0.754, 0.077], ["Ge", 0.3727, 0.1239, 0.0371], ["Ge", 0.3745, 0.6202, 0.0364], ["Ge", 0.874, 0.1224, 0.0369], ["Ge", 0.8708, 0.6237, 0.0379], ["Si", 0.1288, 0.3777, 0.0388], ["Si", 0.1312, 0.8813, 0.0372], ["Si", 0.6323, 0.3826, 0.0376], ["Si", 0.6277, 0.8798, 0.0373], ["Si", 0.2311, 0.0223, 0.998], ["Si", 0.232, 0.5123, 0.9992], ["Si", 0.7283, 0.0236, 0.9994], ["Si", 0.7309, 0.5232, 0.998], ["Ge", 0.0205, 0.2356, 0.0003], ["Ge", 0.0218, 0.7325, 0.0018], ["Ge", 0.5156, 0.2449, 0.0007], ["Ge", 0.5169, 0.7363, 0.9987], ["O", 0.9019, 0.3764, 0.873], ["Y", 0.8701, 0.5483, 0.5753], ["O", 0.8116, 0.8015, 0.8684], ["O", 0.3883, 0.6715, 0.8714], ["Ba", 0.4977, 0.7138, 0.585], ["Ba", 0.2504, 0.4771, 0.5724], ["Y", 0.105, 0.8081, 0.5632], ["O", 0.2658, 0.4641, 0.9582], ["Ba", 0.4472, 0.7428, 0.734], ["O", 0.8101, 0.4701, 0.7102], ["O", 0.7417, 0.4336, 0.6132], ["Ba", 0.0083, 0.2657, 0.4527], ["O", 0.3047, 0.6654, 0.6729], ["Y", 0.0679, 0.3478, 0.8388], ["O", 0.7267, 0.7167, 0.4364], ["O", 0.6629, 0.1178, 0.8783], ["Y", 0.3491, 0.2878, 0.4878], ["Ba", 0.5049, 0.7496, 0.4521], ["Ba", 0.2533, 0.9866, 0.4624], ["Y", 0.7499, 0.4168, 0.837], ["O", 0.3698, 0.0321, 0.6302], ["O", 0.6267, 0.619, 0.985], ["O", 0.6058, 0.394, 0.8768], ["O", 0.135, 0.1269, 0.9871], ["O", 0.5219, 0.8252, 0.6571], ["O", 0.959, 0.1827, 0.5133], ["O", 0.2704, 0.7142, 0.561], ["O", 0.2889, 0.9768, 0.9596], ["Y", 0.2433, 0.6722, 0.8316], ["Ba", 0.4115, 0.1254, 0.568], ["O", 0.4853, 0.49, 0.573], ["O", 0.5559, 0.6897, 0.5154], ["O", 0.5407, 0.4796, 0.6724], ["O", 0.9934, 0.9909, 0.565], ["O", 0.5532, 0.2966, 0.4976], ["O", 0.2371, 0.3622, 0.8659], ["O", 0.7391, 0.0138, 0.5009], ["Ba", 0.2379, 0.1904, 0.6621], ["O", 0.9896, 0.487, 0.4373], ["O", 0.7912, 0.5929, 0.8156], ["O", 0.5442, 0.5256, 0.4378], ["O", 0.7439, 0.4896, 0.5243], ["Y", 0.5482, 0.3833, 0.6195], ["O", 0.0647, 0.3262, 0.7773], ["Ba", 0.7614, 0.7672, 0.5223], ["O", 0.7939, 0.4853, 0.9594], ["Y", 0.145, 0.876, 0.7455], ["Ba", 0.9775, 0.9737, 0.6415], ["Ba", 0.0087, 0.4927, 0.9297], ["O", 0.4503, 0.1276, 0.8003], ["Y", 0.1035, 0.6564, 0.6643], ["O", 0.4112, 0.5224, 0.7462], ["O", 0.1304, 0.635, 0.4049], ["O", 0.886, 0.8708, 0.4102], ["Y", 0.0626, 0.2005, 0.5652], ["O", 0.7379, 0.7037, 0.5867], ["O", 0.9904, 0.7515, 0.9539], ["O", 0.6575, 0.2822, 0.8039], ["Y", 0.5985, 0.1133, 0.4729], ["Y", 0.9547, 0.7099, 0.8351], ["O", 0.9563, 0.59, 0.6308], ["O", 0.1019, 0.8741, 0.5034], ["O", 0.2022, 0.0576, 0.7707], ["O", 0.392, 0.1175, 0.8843], ["Ba", 0.869, 0.0286, 0.8538], ["O", 0.9914, 0.6653, 0.5414], ["Y", 0.3778, 0.0934, 0.743], ["Ba", 0.4628, 0.5159, 0.917], ["Y", 0.5365, 0.4951, 0.5157], ["Ba", 0.5157, 0.0107, 0.9301], ["Ba", 0.5821, 0.0404, 0.6553], ["O", 0.0556, 0.1456, 0.8347], ["O", 0.3093, 0.9315, 0.7099], ["O", 0.7846, 0.2753, 0.4337], ["O", 0.0842, 0.5549, 0.8226], ["O", 0.3456, 0.2688, 0.7218], ["O", 0.1363, 0.6201, 0.9897], ["Y", 0.6435, 0.0835, 0.7798], ["Ba", 0.1541, 0.644, 0.4841], ["O", 0.9732, 0.3683, 0.5743], ["O", 0.0102, 0.0134, 0.7206], ["O", 0.0502, 0.1715, 0.6261], ["O", 0.7663, 0.9746, 0.9592], ["O", 0.1383, 0.8301, 0.6291], ["Y", 0.9421, 0.9986, 0.5043], ["Ba", 0.3044, 0.372, 0.7817], ["O", 0.8384, 0.072, 0.7843], ["O", 0.6315, 0.1303, 0.989], ["O", 0.4904, 0.9725, 0.4343], ["O", 0.5935, 0.2001, 0.602], ["Ba", 0.7571, 0.2718, 0.5521], ["O", 0.1271, 0.7731, 0.867], ["Ba", 0.6204, 0.7418, 0.8315], ["O", 0.4852, 0.2799, 0.9538], ["Ba", 0.9891, 0.5241, 0.7472], ["O", 0.2849, 0.7812, 0.4333], ["O", 0.1373, 0.4733, 0.6878], ["O", 0.0243, 0.0393, 0.4397], ["Ba", 0.7764, 0.7652, 0.9355], ["O", 0.3891, 0.3618, 0.4122], ["O", 0.2374, 0.2494, 0.5391], ["Ba", 0.9399, 0.3696, 0.652], ["Ba", 0.2568, 0.2395, 0.9253], ["Y", 0.0222, 0.1377, 0.7708], ["O", 0.337, 0.4731, 0.502], ["Y", 0.3421, 0.4748, 0.6866], ["Ba", 0.751, 0.268, 0.9288], ["O", 0.4825, 0.7753, 0.9523], ["O", 0.4215, 0.0966, 0.4967], ["O", 0.9851, 0.2862, 0.9553], ["O", 0.2324, 0.2179, 0.4384], ["Ba", 0.6203, 0.3822, 0.732], ["Ba", 0.8447, 0.8721, 0.7443], ["Ba", 0.7264, 0.6196, 0.6574], ["Y", 0.3265, 0.8576, 0.6536], ["Ba", 0.2372, 0.7723, 0.9289], ["O", 0.6217, 0.1329, 0.4061], ["Ba", 0.2503, 0.0114, 0.8364], ["Ba", 0.7677, 0.4947, 0.4551], ["O", 0.6311, 0.8844, 0.781], ["Y", 0.5255, 0.2193, 0.8526], ["O", 0.347, 0.3622, 0.6326], ["O", 0.0342, 0.7436, 0.713], ["O", 0.281, 0.7888, 0.7851], ["O", 0.5744, 0.1055, 0.725], ["O", 0.9951, 0.833, 0.7923]]}, "structure_after_r2scan": {"lattice_angstrom": [[11.229, 0.0, 0.0], [0.0, 11.229, 0.0], [0.0, 0.0, 35.774]], "sites_fractional": [["Ge", 0.9796, 0.9845, 0.3946], ["Ge", 0.2718, 0.2639, 0.3921], ["Ge", 0.0222, 0.5197, 0.3914], ["Ge", 0.2339, 0.7373, 0.3886], ["Ge", 0.5231, 0.021, 0.3882], ["Ge", 0.7328, 0.2351, 0.3898], ["Ge", 0.4862, 0.4722, 0.3957], ["Ge", 0.7728, 0.7689, 0.3925], ["Ge", 0.3738, 0.1233, 0.3513], ["Ge", 0.3777, 0.6173, 0.3544], ["Ge", 0.8718, 0.1195, 0.3526], ["Ge", 0.8723, 0.6212, 0.3531], ["Si", 0.1309, 0.3766, 0.3539], ["Si", 0.1259, 0.8839, 0.3537], ["Si", 0.6248, 0.3767, 0.3527], ["Si", 0.6347, 0.8778, 0.3524], ["Si", 0.2482, 0.9993, 0.3137], ["Si", 0.2508, 0.4987, 0.3142], ["Si", 0.7506, 0.999, 0.3128], ["Si", 0.7479, 0.4987, 0.3142], ["Ge", 0.0023, 0.2511, 0.3154], ["Ge", 0.0016, 0.7527, 0.3149], ["Ge", 0.5013, 0.2528, 0.3135], ["Ge", 0.5029, 0.7505, 0.3154], ["Ge", 0.1264, 0.1236, 0.2747], ["Ge", 0.3736, 0.3764, 0.2747], ["Ge", 0.1264, 0.6236, 0.2747], ["Ge", 0.3736, 0.8764, 0.2747], ["Ge", 0.6264, 0.1236, 0.2747], ["Ge", 0.8736, 0.3764, 0.2747], ["Ge", 0.6264, 0.6236, 0.2747], ["Ge", 0.8736, 0.8764, 0.2747], ["Ge", 0.0014, 0.9986, 0.2345], ["Ge", 0.2486, 0.2514, 0.2345], ["Ge", 0.0014, 0.4986, 0.2345], ["Ge", 0.2486, 0.7514, 0.2345], ["Ge", 0.5014, 0.9986, 0.2345], ["Ge", 0.7486, 0.2514, 0.2345], ["Ge", 0.5014, 0.4986, 0.2345], ["Ge", 0.7486, 0.7514, 0.2345], ["Ge", 0.3736, 0.1236, 0.1953], ["Ge", 0.3736, 0.6236, 0.1953], ["Ge", 0.8736, 0.1236, 0.1953], ["Ge", 0.8736, 0.6236, 0.1953], ["Si", 0.1264, 0.3764, 0.1953], ["Si", 0.1264, 0.8764, 0.1953], ["Si", 0.6264, 0.3764, 0.1953], ["Si", 0.6264, 0.8764, 0.1953], ["Si", 0.2486, 0.9986, 0.1569], ["Si", 0.2486, 0.4986, 0.1569], ["Si", 0.7486, 0.9986, 0.1569], ["Si", 0.7486, 0.4986, 0.1569], ["Ge", 0.0014, 0.2514, 0.1569], ["Ge", 0.0014, 0.7514, 0.1569], ["Ge", 0.5014, 0.2514, 0.1569], ["Ge", 0.5014, 0.7514, 0.1569], ["Ge", 0.1264, 0.1236, 0.1177], ["Ge", 0.3736, 0.3764, 0.1177], ["Ge", 0.1264, 0.6236, 0.1177], ["Ge", 0.3736, 0.8764, 0.1177], ["Ge", 0.6264, 0.1236, 0.1177], ["Ge", 0.8736, 0.3764, 0.1177], ["Ge", 0.6264, 0.6236, 0.1177], ["Ge", 0.8736, 0.8764, 0.1177], ["Ge", 0.0001, 0.9979, 0.0771], ["Ge", 0.2508, 0.2507, 0.0776], ["Ge", 0.9993, 0.4977, 0.0774], ["Ge", 0.252, 0.7506, 0.0771], ["Ge", 0.4993, 0.9983, 0.077], ["Ge", 0.7516, 0.2508, 0.0768], ["Ge", 0.5018, 0.4982, 0.0771], ["Ge", 0.7495, 0.7524, 0.0772], ["Ge", 0.3702, 0.1212, 0.0371], ["Ge", 0.3725, 0.6189, 0.0369], ["Ge", 0.8718, 0.1199, 0.0365], ["Ge", 0.8691, 0.6201, 0.0377], ["Si", 0.1268, 0.3751, 0.0391], ["Si", 0.1301, 0.878, 0.0385], ["Si", 0.6308, 0.3794, 0.0378], ["Si", 0.627, 0.878, 0.0376], ["Si", 0.2264, 0.0184, 0.9986], ["Si", 0.2281, 0.5116, 1.0], ["Si", 0.7253, 0.0209, 0.9987], ["Si", 0.729, 0.5184, 0.9975], ["Ge", 0.0172, 0.2353, 0.9999], ["Ge", 0.0203, 0.7323, 0.0025], ["Ge", 0.514, 0.2419, 0.0007], ["Ge", 0.5155, 0.7347, 0.999], ["O", 0.8707, 0.3618, 0.8697], ["Y", 0.835, 0.5341, 0.5746], ["O", 0.7894, 0.7756, 0.8693], ["O", 0.3655, 0.654, 0.8746], ["Ba", 0.4565, 0.6977, 0.5827], ["Ba", 0.2171, 0.4575, 0.5699], ["Y", 0.0684, 0.794, 0.5617], ["O", 0.2675, 0.4641, 0.9594], ["Ba", 0.4231, 0.7227, 0.7389], ["O", 0.7726, 0.4464, 0.7082], ["O", 0.7095, 0.4142, 0.6107], ["Ba", 0.008, 0.2666, 0.4574], ["O", 0.2717, 0.6457, 0.6664], ["Y", 0.0337, 0.3276, 0.8381], ["O", 0.7215, 0.7174, 0.435], ["O", 0.6445, 0.1016, 0.8775], ["Y", 0.3283, 0.2691, 0.4889], ["Ba", 0.5007, 0.7507, 0.4495], ["Ba", 0.231, 0.9756, 0.4625], ["Y", 0.7217, 0.4001, 0.8324], ["O", 0.3338, 0.0225, 0.6364], ["O", 0.6244, 0.616, 0.9863], ["O", 0.5829, 0.3803, 0.8735], ["O", 0.1302, 0.1229, 0.9882], ["O", 0.4874, 0.8089, 0.6538], ["O", 0.9242, 0.17, 0.5127], ["O", 0.2263, 0.6875, 0.555], ["O", 0.2819, 0.9706, 0.9603], ["Y", 0.216, 0.6339, 0.8353], ["Ba", 0.3681, 0.1079, 0.5716], ["O", 0.455, 0.4743, 0.5694], ["O", 0.524, 0.6811, 0.5134], ["O", 0.5089, 0.4626, 0.6686], ["O", 0.9572, 0.9749, 0.5633], ["O", 0.5276, 0.2817, 0.4961], ["O", 0.1709, 0.3767, 0.8769], ["O", 0.7121, 0.9963, 0.5001], ["Ba", 0.1985, 0.1887, 0.6632], ["O", 0.9909, 0.4854, 0.438], ["O", 0.7619, 0.5779, 0.8129], ["O", 0.538, 0.5213, 0.4387], ["O", 0.714, 0.4776, 0.523], ["Y", 0.5164, 0.367, 0.6157], ["O", 0.0283, 0.2969, 0.7755], ["Ba", 0.731, 0.763, 0.526], ["O", 0.786, 0.4807, 0.958], ["Y", 0.1184, 0.8468, 0.749], ["Ba", 0.9467, 0.9565, 0.6414], ["Ba", 0.0212, 0.489, 0.9232], ["O", 0.4284, 0.0977, 0.8004], ["Y", 0.0711, 0.6381, 0.663], ["O", 0.3767, 0.5007, 0.7421], ["O", 0.1194, 0.6384, 0.4027], ["O", 0.8874, 0.8648, 0.4085], ["Y", 0.0263, 0.1845, 0.5644], ["O", 0.6978, 0.6836, 0.5878], ["O", 0.9907, 0.7617, 0.9556], ["O", 0.6297, 0.2619, 0.8011], ["Y", 0.5701, 0.0973, 0.4748], ["Y", 0.9281, 0.6813, 0.8344], ["O", 0.9215, 0.5755, 0.6305], ["O", 0.0774, 0.8669, 0.5029], ["O", 0.1789, 0.0326, 0.7717], ["O", 0.3709, 0.1146, 0.884], ["Ba", 0.8489, 0.0025, 0.8551], ["O", 0.9454, 0.6614, 0.5406], ["Y", 0.3534, 0.0631, 0.7429], ["Ba", 0.4668, 0.5116, 0.9205], ["Y", 0.5107, 0.4856, 0.5116], ["Ba", 0.5045, 0.0091, 0.9308], ["Ba", 0.5532, 0.0213, 0.6542], ["O", 0.0359, 0.1256, 0.8363], ["O", 0.2853, 0.8931, 0.7144], ["O", 0.7966, 0.2889, 0.4301], ["O", 0.0541, 0.5282, 0.8173], ["O", 0.3212, 0.2377, 0.7215], ["O", 0.1311, 0.6168, 0.9896], ["Y", 0.6186, 0.0593, 0.7793], ["Ba", 0.1475, 0.6366, 0.4842], ["O", 0.9448, 0.3565, 0.573], ["O", 0.983, 0.9836, 0.7225], ["O", 0.0118, 0.1545, 0.6253], ["O", 0.7611, 0.9721, 0.9583], ["O", 0.108, 0.8134, 0.6279], ["Y", 0.9148, 0.987, 0.5019], ["Ba", 0.2607, 0.3514, 0.7749], ["O", 0.8116, 0.044, 0.7864], ["O", 0.628, 0.1273, 0.9892], ["O", 0.4719, 0.9759, 0.432], ["O", 0.5573, 0.1811, 0.5998], ["Ba", 0.7239, 0.2595, 0.5493], ["O", 0.0919, 0.7139, 0.8727], ["Ba", 0.5948, 0.7255, 0.8343], ["O", 0.4814, 0.2762, 0.9541], ["Ba", 0.9556, 0.4965, 0.7449], ["O", 0.2785, 0.773, 0.434], ["O", 0.1089, 0.4526, 0.6862], ["O", 0.0091, 0.0422, 0.4392], ["Ba", 0.776, 0.7566, 0.9375], ["O", 0.3842, 0.3594, 0.4106], ["O", 0.2002, 0.2304, 0.5365], ["Ba", 0.9002, 0.3534, 0.6497], ["Ba", 0.2439, 0.2371, 0.927], ["Y", 0.9951, 0.107, 0.7724], ["O", 0.3109, 0.4542, 0.4995], ["Y", 0.3139, 0.4662, 0.6821], ["Ba", 0.7476, 0.2651, 0.9257], ["O", 0.4813, 0.7707, 0.9525], ["O", 0.398, 0.0748, 0.5004], ["O", 0.9843, 0.2837, 0.9548], ["O", 0.2271, 0.2088, 0.4361], ["Ba", 0.5815, 0.3523, 0.7279], ["Ba", 0.8183, 0.8437, 0.7459], ["Ba", 0.6888, 0.6046, 0.6565], ["Y", 0.2952, 0.8412, 0.6556], ["Ba", 0.2297, 0.7613, 0.9292], ["O", 0.621, 0.1338, 0.4086], ["Ba", 0.2358, 0.9914, 0.8364], ["Ba", 0.7674, 0.5013, 0.4561], ["O", 0.5993, 0.8594, 0.7804], ["Y", 0.5091, 0.2021, 0.8507], ["O", 0.3149, 0.3461, 0.6293], ["O", 0.0114, 0.7162, 0.7148], ["O", 0.252, 0.7601, 0.7909], ["O", 0.5498, 0.0829, 0.7246], ["O", 0.9712, 0.8171, 0.7956]]}, "definitions": "The barrier for holes is the channel's valence edge less the insulator's, and that for electrons is the insulator's conduction edge less the channel's. By our own rule, the glass's valence edge passes over one filled level for every 20 anions, which in oxides usually puts it 0.2 to 0.7 eV under the highest, and with nitrogen can put it further. Its conduction edge passes over up to as many empty levels that are spread over fewer than ten atoms.", "run_times": ["r²SCAN and HSE06 on the channel's crystal in our DFT code (8 atoms): 227 s on 16 vCPUs (AMD EPYC).", "melt, quench and vibrations of the glass with PET-MAD, 6 runs (88 atoms): 1,200 to 1,798 s each on 4 vCPUs (AMD EPYC).", "r²SCAN relaxation of the glass in our DFT code, 6 runs (88 atoms): 262 to 971 s each on 16 vCPUs (AMD EPYC, Intel Xeon).", "levels of the glass in our DFT code, once with HSE06 and twice with dielectric-dependent PBE0, 6 runs (88 atoms): 263 to 503 s each on 16 vCPUs (AMD EPYC, Intel Xeon).", "melt and quench of the insulator on the channel with PET-MAD, 10 runs (214 atoms): 664 to 1,320 s each on 16 vCPUs (AMD EPYC, Intel Xeon).", "r²SCAN relaxation of the stack in our DFT code, 10 runs (214 atoms): 333 to 560 s each on 16 vCPUs (AMD EPYC, Intel Xeon)."]}